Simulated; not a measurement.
{"formula": "MgAl2TeO6", "space_group": "C2/c", "property": "refractive index and optical absorption", "method": {"name": "r²SCAN by independent particles, moved to HSE06's gap, without excitons, local fields, phonons or spin–orbit coupling", "program": "dft", "known_error": "In our tests on 54 crystals with direct gaps over 1.2 eV, it missed the refractive index measured below the gap by 3% on average, while Abbe numbers were about a quarter too high, and absorption near the edge was often only half the measured."}, "notes": ["Local fields, which are strong in a molecule or a molecular ion, would lower the index most along its bonds, and can halve the birefringence. If p, d or f levels of Te form a band edge, spin–orbit coupling mixes them, which can shrink the spread between polarisations.", "Coordinates of k are in the reciprocal axes of the conventional cell.", "The remaining notes are on the crystal's structure and ground state.", "The gap in r²SCAN is typically 20 to 30% too narrow, by our tests."], "values": {"refractive_index_at_long_wavelengths": 1.9, "electronic_permittivity": 3.63, "refractive_index_at_589_nm": 1.95, "refractive_index_at_589_nm_by_polarisation": {"along b": 1.89, "at 3° from a": 1.96, "nearly perpendicular to the ab plane": 1.99}, "birefringence_at_long_wavelengths": 0.091, "birefringence_at_589_nm": 0.101, "abbe_number": 30, "onset_of_direct_absorption_at_1_per_μm_eV": 4.58, "onset_above_band_gap_eV": 0.06, "onset_of_direct_absorption_at_10_per_μm_eV": 4.84, "direct_absorption_at_589_nm_per_μm": 0, "efficiency_of_an_ideal_solar_cell_0.5_μm_thick_by_direct_absorption_percent": 0.0}, "structure": {"cell": {"a": 10.083, "b": 8.618, "c": 5.475, "beta": 104.35}, "sites": [["Mg", "4e", 0, 0.0938, 0.25], ["Al", "8f", 0.2089, 0.405, 0.2597], ["Te", "4e", 0, 0.7186, 0.25], ["O", "8f", 0.1047, 0.1087, 0.6469], ["O", "8f", 0.1198, 0.2398, 0.1125], ["O", "8f", 0.1653, 0.4454, 0.54]], "relaxed_in": "r²SCAN", "starting_structure": "a calculated one from the Alexandria database"}, "ground_state": {"method": "r²SCAN", "program": "dft", "energy_above_hull_meV_per_atom": 72, "magnetic_order": "none"}, "notes_on_the_results": {"notes": ["Every transition is moved up by 0.81 eV, which makes the least direct gap 4.58 eV, as in HSE06. The band gap in HSE06 is 4.52 eV, and without phonons nothing is absorbed between the two.", "The transition across r²SCAN's least direct gap, at the zone-boundary point k = (1, 0, 0), is allowed: its Kane energy 2|p|²/m is 1.37 eV, as a mean over polarisations. That is summed over the 2 transitions within about 0.03 eV of the lowest.", "Some polarisation reaches 1 per μm at 4.58 eV, and at 4.88 eV all of them do, a spread of 0.29 eV. The first polarisation lies nearly perpendicular to the bc plane and the last perpendicular to the ab plane, 78° apart.", "Up to 12 eV, the mean ε₂, smoothed, has peaks of 2.1 at 5.1 eV, 1.4 at 5.7 eV, 6.9 at 7.1 eV and 3.5 at 7.9 eV.", "The onsets share the error of HSE06's gap. In our tests on crystals other than halides to which it gave 4 to 6 eV, HSE06 missed 14 measured band gaps by 0.4 eV on average, nearly always too narrow, and 28 edges of absorption by as much, either way."]}, "run_times": {"this_property": ["HSE06 single point with band energies (20 atoms, 30 k-points, bands at 6 k-points): 23 s on 16 vCPUs (AMD EPYC).", "r²SCAN single point with independent-particle optics, 2 runs (20 atoms, 75 k-points): 15 s (1 k-point for the optics, 33 empty bands) and 3.9 min (54 empty bands) on 4 vCPUs (AMD EPYC).", "Together these used 23 vCPU-minutes."]}}